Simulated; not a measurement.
{"material": "amorphous SiO₂/largely crystalline HfO₂ with an oxide layer of 50% Ca and 50% Mg", "family": "dipole layers between amorphous silica and largely crystalline hafnia", "design": {"dopant": "Mg", "codopant": "Ca", "share": 50}, "added_cations_1e14_per_cm2": {"Ca": 3.63, "Mg": 3.63}, "method": "Learned potentials made this structure. NEP89 quenched the two films, and PET-MAD relaxed them, and then, with every mass set to 25 u, melted the middle of the stack at 5000 K, held it at 3200 K for 4.5 ps, cooled it to 1400 K in 9 ps and then to 100 K, and relaxed it. r²SCAN at 500 eV (PAW, Γ point, dipole correction) then relaxed it for up to 12 steps, towards 0.12 eV/Å. Atoms tagged 0 stayed where the potentials put them, and those tagged 2 moved as one body. The undoped stacks' and crystalline oxides' values were calculated beforehand in the DFT code, with the same PAW files. A threshold shift is the vacuum step of a blank, which is the same stack with a layer of HfO₂, less this stack's.", "check_against_measurements": "This method missed its check: for six elements, differences between mean shifts were 0.32 V off, where 0.25 was allowed and predicting no change gives 0.44. That supports a large change's direction, and not its size. The other quantities are unchecked. No measured shift was compared for Ca.", "limits": "There is no silicon channel, gate metal or fixed charge, and the layer was put at the interface by hand. The potentials have no explicit long-range electrostatics. PET-MAD's energies favour large dipoles more than r²SCAN's do, so it probably exaggerates differences between layers. The slab's free faces can set its gap. The melt's height is fixed by an assumed volume for each oxide, which the added thickness mostly repeats.", "note": "This is one small glass. Its step scatters from glass to glass by 0.6 to 1.2 V, depending on the layer, so only the mean of many is a prediction. A state's shares are as the DFT code divides it among the atoms, and another division would give other shares.", "zero_of_the_shifts": "The blank only adds HfO₂ to HfO₂, which should shift nothing, yet its vacuum step lies 0.26 ± 0.05 V from that of the stack with no layer, for an unknown cause. So the zero of these shifts is unsure by about that much, and those from the blank were mostly more negative than the measured ones.", "threshold_shift_of_all_cells_V": {"mean": -0.598, "standard_error": 0.076, "cells": 128, "mean_from_the_stack_with_no_layer": -0.333}, "r2SCAN": {"vacuum_step_hafnia_less_silica_eV": -1.546, "slab_gap_eV": 4.019, "highest_filled_state_shares": {"Si": 0.02, "O": 0.94, "Hf": 0.03, "Ca": 0.0, "Mg": 0.0}, "lowest_empty_state_shares": {"Si": 0.0, "O": 0.39, "Hf": 0.61, "Ca": 0.0, "Mg": 0.0}, "threshold_shift_V": 0.695, "largest_force_left_eV_per_angstrom": 0.107, "dopants": {"Ca": {"effective_coordination_number": 4.77, "oxygen_bond_angstrom": 2.357, "share_of_its_oxygens_on_Si": 0.57, "share_of_its_oxygens_on_Hf": 0.43}, "Mg": {"effective_coordination_number": 3.89, "oxygen_bond_angstrom": 2.012, "share_of_its_oxygens_on_Si": 0.8, "share_of_its_oxygens_on_Hf": 0.2}}, "Si_O_Si_bridges": 42, "oxygens_on_one_Si": 12, "O_O_bonds": 0}, "structure_from_the_learned_potentials": {"cell_angstrom": [10.5, 10.5, 28.0], "elements": "Si O Si O O O O O O Si O O O O Si Si O Si O Si O O O O Si O Si Si O O Si O O Si Si Si O O O Si O Si O O O Si Si Si Si O O O O O O O O O O O Si Si O O Si O O Si O O O O O O O Hf Hf O O Hf O O O Hf O O Hf O Hf O O Hf O Hf O O Hf Hf O O Hf O O Hf O O O O Hf Hf Hf O O O O O Hf O Hf O O O O O O O O Hf Hf O O O Hf Hf Hf O O O O O O Hf Hf O Ca O O Mg Ca O Mg Ca Mg O Ca O Mg O O O", "tags": "0001010000110101000111100111100111110110010100100001100100011101111000111121211111212121212121111122121121212222111221222221121112212212122212221111111111111111", "positions_angstrom": [[9.522, 5.212, 6.391], [1.116, 10.161, 7.601], [8.882, 2.516, 6.384], [1.832, 9.856, 11.301], [2.77, 6.05, 5.558], [8.437, 5.389, 12.571], [8.828, 3.955, 5.607], [6.67, 3.954, 8.957], [2.35, 8.626, 5.676], [1.227, 9.735, 6.011], [0.987, 7.417, 10.092], [0.834, 7.922, 12.716], [7.623, 1.512, 6.117], [4.506, 8.182, 10.115], [9.323, 7.994, 6.33], [3.32, 4.366, 9.131], [2.025, 3.406, 5.296], [4.542, 7.228, 8.841], [2.175, 1.933, 7.346], [3.043, 0.321, 10.869], [8.419, 1.097, 10.625], [0.795, 1.724, 9.578], [2.674, 1.823, 11.41], [5.944, 7.46, 8.023], [6.15, 8.318, 6.642], [4.479, 10.321, 11.563], [10.153, 0.645, 14.572], [10.004, 7.834, 9.478], [3.018, 0.348, 9.259], [8.635, 5.38, 7.758], [1.447, 2.0, 5.889], [8.971, 6.806, 10.224], [5.939, 2.354, 10.989], [1.323, 6.815, 11.614], [9.22, 5.534, 11.203], [1.388, 2.69, 10.787], [1.71, 0.561, 5.168], [4.25, 3.096, 9.288], [6.814, 9.509, 10.4], [3.375, 7.465, 6.126], [9.518, 6.581, 5.548], [5.743, 2.981, 12.503], [7.717, 8.217, 6.223], [4.218, 5.745, 9.554], [3.365, 7.484, 7.752], [2.111, 4.739, 6.272], [1.321, 9.471, 12.803], [8.258, 4.146, 8.733], [6.875, 0.624, 7.283], [3.033, 4.495, 7.567], [9.944, 7.774, 7.836], [5.303, 4.591, 12.43], [0.309, 2.96, 11.906], [5.924, 9.937, 6.735], [8.842, 2.826, 7.982], [9.495, 9.287, 9.945], [4.935, 7.755, 5.671], [0.576, 4.932, 6.77], [10.242, 9.147, 5.642], [10.163, 6.152, 17.216], [8.202, 10.276, 9.81], [5.783, 2.668, 9.408], [5.98, 1.523, 8.275], [0.27, 5.581, 11.765], [5.489, 9.007, 11.175], [8.942, 4.258, 10.203], [2.768, 6.276, 12.081], [1.67, 0.915, 8.499], [10.326, 1.927, 6.012], [8.086, 10.448, 8.128], [2.043, 4.06, 10.082], [5.589, 7.909, 12.344], [7.18, 2.795, 13.262], [8.489, 8.953, 18.891], [1.427, 4.772, 22.827], [1.351, 10.447, 17.316], [8.432, 6.217, 21.297], [4.834, 9.093, 18.836], [6.756, 6.722, 17.059], [10.191, 7.766, 18.648], [1.484, 6.447, 19.118], [1.457, 1.223, 19.162], [6.675, 2.381, 20.821], [10.17, 2.473, 18.788], [1.42, 2.328, 22.764], [8.378, 6.462, 19.158], [3.176, 3.624, 22.403], [10.213, 9.12, 17.085], [6.677, 3.631, 22.408], [1.198, 3.662, 18.322], [4.93, 10.022, 22.824], [3.056, 2.529, 18.639], [10.174, 7.624, 20.806], [3.109, 7.946, 18.705], [8.366, 1.175, 19.176], [1.391, 9.0, 18.929], [8.502, 10.372, 17.304], [4.809, 10.447, 17.164], [6.68, 10.351, 21.01], [8.433, 10.029, 22.822], [6.829, 2.498, 18.614], [3.18, 5.095, 21.012], [3.122, 1.287, 17.142], [6.674, 8.005, 18.699], [10.177, 10.35, 21.0], [6.318, 4.223, 17.735], [3.175, 2.374, 20.816], [1.018, 0.472, 15.41], [4.93, 0.965, 21.302], [10.18, 8.878, 22.39], [1.428, 0.962, 21.289], [10.169, 2.378, 20.81], [4.977, 1.581, 18.967], [7.051, 1.578, 16.875], [8.298, 4.416, 15.546], [8.428, 2.336, 22.773], [4.93, 6.213, 21.3], [10.115, 1.238, 17.322], [3.181, 8.876, 22.394], [6.69, 7.629, 20.815], [3.184, 7.622, 20.811], [3.182, 10.347, 21.003], [4.924, 4.774, 22.832], [9.663, 2.156, 14.146], [4.913, 6.529, 19.073], [1.43, 7.581, 22.759], [3.08, 9.258, 17.008], [1.594, 5.298, 17.176], [8.239, 5.296, 17.356], [8.44, 7.585, 22.772], [6.679, 5.101, 21.018], [4.891, 10.114, 15.258], [8.428, 0.969, 21.295], [1.429, 6.208, 21.293], [4.929, 5.579, 17.176], [4.923, 2.331, 22.777], [8.635, 3.707, 18.547], [4.935, 7.582, 22.77], [8.429, 4.779, 22.828], [10.179, 5.095, 21.008], [6.668, 9.49, 17.255], [6.685, 8.879, 22.4], [10.175, 3.625, 22.399], [1.431, 10.022, 22.814], [6.833, 5.439, 14.018], [3.519, 4.18, 17.598], [4.814, 5.717, 15.174], [4.621, 6.286, 11.596], [3.396, 4.378, 13.941], [8.761, 0.137, 15.274], [9.003, 2.105, 12.116], [10.21, 4.383, 13.942], [4.104, 0.453, 13.719], [4.57, 2.328, 13.43], [3.736, 8.131, 15.009], [0.014, 10.376, 13.158], [7.886, 2.318, 15.116], [3.101, 6.72, 17.024], [2.642, 9.598, 13.714], [1.544, 4.774, 15.28]]}, "structure_after_r2SCAN": {"cell_angstrom": [10.5, 10.5, 28.0], "elements": "Si O Si O O O O O O Si O O O O Si Si O Si O Si O O O O Si O Si Si O O Si O O Si Si Si O O O Si O Si O O O Si Si Si Si O O O O O O O O O O O Si Si O O Si O O Si O O O O O O O Hf Hf O O Hf O O O Hf O O Hf O Hf O O Hf O Hf O O Hf Hf O O Hf O O Hf O O O O Hf Hf Hf O O O O O Hf O Hf O O O O O O O O Hf Hf O O O Hf Hf Hf O O O O O O Hf Hf O Ca O O Mg Ca O Mg Ca Mg O Ca O Mg O O O", "tags": "0001010000110101000111100111100111110110010100100001100100011101111000111121211111212121212121111122121121212222111221222221121112212212122212221111111111111111", "positions_angstrom": [[9.522, 5.212, 6.391], [1.116, 10.161, 7.601], [8.882, 2.516, 6.384], [1.83, 9.828, 11.138], [2.77, 6.05, 5.558], [8.449, 5.503, 12.482], [8.828, 3.955, 5.607], [6.67, 3.954, 8.957], [2.35, 8.626, 5.676], [1.227, 9.735, 6.011], [0.998, 7.48, 10.037], [0.773, 8.025, 12.652], [7.623, 1.512, 6.117], [4.574, 8.152, 10.147], [9.323, 7.994, 6.33], [3.332, 4.369, 9.12], [2.025, 3.406, 5.296], [4.542, 7.228, 8.841], [2.175, 1.933, 7.346], [3.051, 0.316, 10.802], [8.381, 1.191, 10.554], [0.809, 1.73, 9.578], [2.655, 1.784, 11.425], [5.944, 7.46, 8.023], [6.15, 8.318, 6.642], [4.487, 10.362, 11.494], [10.113, 0.836, 14.319], [10.015, 7.905, 9.454], [3.063, 0.388, 9.201], [8.635, 5.38, 7.758], [1.447, 2.0, 5.889], [8.969, 6.867, 10.162], [5.877, 2.403, 10.97], [1.308, 6.923, 11.57], [9.244, 5.609, 11.13], [1.403, 2.699, 10.779], [1.71, 0.561, 5.168], [4.243, 3.091, 9.229], [6.851, 9.537, 10.413], [3.375, 7.465, 6.126], [9.518, 6.581, 5.548], [5.719, 3.183, 12.411], [7.717, 8.217, 6.223], [4.209, 5.755, 9.537], [3.365, 7.484, 7.752], [2.111, 4.739, 6.272], [1.265, 9.578, 12.652], [8.258, 4.146, 8.733], [6.875, 0.624, 7.283], [3.033, 4.495, 7.567], [9.944, 7.774, 7.836], [5.345, 4.791, 12.266], [0.312, 3.049, 11.847], [5.924, 9.937, 6.735], [8.842, 2.826, 7.982], [9.522, 9.354, 9.945], [4.935, 7.755, 5.671], [0.576, 4.932, 6.77], [10.242, 9.147, 5.642], [10.157, 6.441, 16.931], [8.219, 10.33, 9.802], [5.771, 2.676, 9.387], [5.98, 1.523, 8.275], [0.291, 5.661, 11.691], [5.523, 9.075, 11.188], [8.948, 4.284, 10.199], [2.763, 6.428, 12.044], [1.67, 0.915, 8.499], [10.326, 1.927, 6.012], [8.086, 10.448, 8.128], [2.083, 4.063, 10.1], [5.593, 8.01, 12.401], [7.165, 2.976, 13.098], [8.489, 9.243, 18.591], [1.423, 5.092, 22.508], [1.364, 10.735, 17.013], [8.428, 6.537, 20.978], [4.839, 9.4, 18.547], [6.746, 7.008, 16.73], [10.194, 8.059, 18.338], [1.487, 6.754, 18.816], [1.445, 1.516, 18.836], [6.672, 2.701, 20.502], [10.163, 2.755, 18.463], [1.417, 2.648, 22.446], [8.36, 6.765, 18.85], [3.172, 3.944, 22.084], [10.229, 9.407, 16.8], [6.673, 3.951, 22.089], [1.192, 3.946, 18.017], [4.926, 10.342, 22.505], [3.044, 2.819, 18.323], [10.17, 7.944, 20.487], [3.112, 8.259, 18.396], [8.369, 1.473, 18.867], [1.389, 9.304, 18.635], [8.498, 10.641, 17.022], [4.821, 10.751, 16.884], [6.676, 10.671, 20.692], [8.429, 10.349, 22.503], [6.826, 2.799, 18.318], [3.176, 5.415, 20.693], [3.12, 1.6, 16.814], [6.67, 8.293, 18.384], [10.173, 10.67, 20.681], [6.306, 4.516, 17.457], [3.171, 2.694, 20.497], [1.014, 0.753, 15.115], [4.926, 1.285, 20.983], [10.176, 9.198, 22.071], [1.424, 1.282, 20.97], [10.165, 2.698, 20.491], [4.968, 1.871, 18.66], [7.019, 1.848, 16.599], [8.276, 4.684, 15.298], [8.424, 2.656, 22.454], [4.926, 6.533, 20.981], [10.09, 1.539, 16.984], [3.178, 9.196, 22.075], [6.686, 7.949, 20.496], [3.18, 7.942, 20.492], [3.178, 10.667, 20.684], [4.92, 5.094, 22.513], [9.594, 2.341, 13.957], [4.918, 6.837, 18.765], [1.426, 7.901, 22.44], [3.087, 9.565, 16.723], [1.598, 5.598, 16.919], [8.231, 5.59, 17.077], [8.436, 7.905, 22.453], [6.675, 5.422, 20.699], [4.891, 10.414, 14.986], [8.424, 1.289, 20.976], [1.425, 6.528, 20.974], [4.919, 5.865, 16.897], [4.919, 2.651, 22.458], [8.632, 3.993, 18.234], [4.931, 7.902, 22.451], [8.426, 5.099, 22.51], [10.175, 5.416, 20.689], [6.664, 9.762, 16.951], [6.681, 9.199, 22.081], [10.172, 3.945, 22.08], [1.427, 10.342, 22.495], [6.813, 5.88, 13.823], [3.514, 4.486, 17.335], [4.787, 6.006, 14.904], [4.602, 6.44, 11.521], [3.355, 4.64, 13.75], [8.744, 0.27, 15.009], [8.906, 2.363, 11.943], [10.187, 4.539, 13.831], [3.91, 0.791, 13.589], [4.511, 2.624, 13.35], [3.858, 8.359, 14.701], [-0.027, 10.52, 12.931], [7.844, 2.591, 14.901], [3.104, 7.023, 16.723], [2.585, 9.784, 13.546], [1.532, 5.019, 15.059]]}, "run_times": ["melt and quench of 2 cells with the learned potential PET-MAD, 64 runs (160 atoms): 2,110 to 10,808 s each on 4 vCPUs (AMD EPYC, Intel Xeon).", "r²SCAN relaxation, 128 runs (160 atoms): 82 to 822 s each on 16 vCPUs (AMD EPYC, Intel Xeon).", "HSE06 single point, 4 runs (160 atoms): 378 to 899 s each on 16 vCPUs (AMD EPYC, Intel Xeon)."]}